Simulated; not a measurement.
{"formula": "La4CoAl", "space_group": "P2_1/m", "property": "Bader charges", "method": {"name": "r²SCAN, with Bader's analysis of the density", "program": "our DFT code", "known_error": "In our tests on over 100 crystals, our DFT code's and VASP's mean charges of an element differed by 0.01 e in the median, and by about 0.3 e at most, in perchlorates, where our DFT code's match a calculation with all the electrons."}, "notes": ["Sites are numbered by element in the order of the structure's list, and are given only where an element's atoms differ by 0.05 e or more.", "A Bader charge is not an oxidation state: in a salt it's usually smaller, and in an alloy it also counts how the atoms share the space.", "Our own script averages the atoms' charges, and gives any maximum of the density on a bond between two like atoms of a non-metal or metalloid to those atoms.", "Electrons between the atoms, as in an electride, count as an atom's unless the density has a maximum there.", "The remaining notes are on the crystal's structure and ground state.", "r²SCAN puts the magnetic metals Cr, Fe and Co too low in energy beside many of their compounds, so one that has been made can seem unstable, most of all where that element is among its competing phases."], "caution": "The crystal's structure or ground state is in some doubt; see the notes after the results.", "values": {"mean_charges_e": {"La": 0.79, "Co": -1.61, "Al": -1.56}, "charges_of_unlike_sites_e": {"La1": 0.68, "La2": 0.9, "La3": 0.8}, "mean_basin_volumes_Å3": {"La": 27.8, "Co": 24.4, "Al": 37.4}}, "structure": {"cell": {"a": 5.787, "b": 7.118, "c": 8.611, "beta": 102.73}, "sites": [["La", "2e", 0.0992, 0.25, 0.0372], ["La", "2e", 0.7882, 0.25, 0.6063], ["La", "4f", 0.3734, 0.5059, 0.7724], ["Co", "2e", 0.6618, 0.25, 0.9389], ["Al", "2e", 0.231, 0.25, 0.4173]], "relaxed_in": "r²SCAN", "starting_structure": "a calculated one from the Alexandria database"}, "ground_state": {"method": "r²SCAN", "program": "our DFT code", "energy_above_hull_meV_per_atom": 79, "magnetic_order": "ferromagnetic", "kind_of_order_is_decided_in_this_method": false}, "notes_on_the_results": {"notes": ["The remaining notes are on the crystal's structure and ground state.", "The magnetic order is undecided, since a rougher run with opposed spins, which are slight within the atomic spheres, ended near or below parallel spins and wasn't followed up. DFT often gives a metal weak moments that the real one lacks, so this one's may not be real."]}, "run_times": {"this_property": ["Our DFT code, r²SCAN single point with Bader charges (12 atoms, 270 k-points, spin-polarised): 2.6 min on 16 vCPUs (Intel Xeon)."]}}